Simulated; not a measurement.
{"formula": "Mn4ZnGeN2", "space_group": "P-6m2", "property": "magnetocrystalline anisotropy and orbital moments", "method": {"name": "r²SCAN with spin–orbit coupling, in the projected form, by second variation, summed by tetrahedra, without the spins' canting", "program": "dft", "known_error": "On 20 ferromagnetic metals in our tests, given their measured structures and orders, it had the measured easy direction for 16 and the anisotropy constant within a factor of two for 10, but another order can reverse its sign. r²SCAN has no unique form for spins that can tilt. On 60 random magnets with small cells, in the DFT code but with smearing, older PAW data and coarser k-meshes, the spin–orbit part in its multicollinear form, which we trust less, differed from the projected form's by a median of 21%, and had the other sign for 6."}, "notes": ["These values belong to the calculated collinear order, which may well not be the real one, and another order would have others.", "The anisotropy is for 0 K, and includes the dipolar energy. We haven't tested the orbital moments against measurements.", "The remaining notes are on the crystal's structure and ground state.", "r²SCAN can give a metal moments that are too large, or that the real one lacks, and can choose the wrong order.", "r²SCAN's large moments on Mn made several metals' volumes over 5% too large in our tests."], "caution": "The crystal's structure or ground state is in some doubt; see the notes after the results.", "structure": {"cell": {"a": 2.958, "c": 12.914}, "sites": [["Mn", "2g", 0, 0, 0.3421], ["Mn", "2h", "1/3", "2/3", 0.1643], ["Zn", "1a", 0, 0, 0], ["Ge", "1d", "1/3", "2/3", 0.5], ["N", "2i", "2/3", "1/3", 0.2528]], "relaxed_in": "r²SCAN", "starting_structure": "a calculated one from the Open Quantum Materials Database"}, "values": {"anisotropy_constant_MJ_per_m3": 0.36, "anisotropy_energy_meV_per_magnetic_atom": 0.055, "easy_axis": "a", "hard_axis": "[120]", "direction_is_clear_of_the_k_point_error": true, "orbital_moments_μB": {"spins along a": {"Mn1": 0.004}, "spins along c": {"Mn1": 0.005}}}, "ground_state": {"method": "r²SCAN", "program": "dft", "energy_above_hull_meV_per_atom": 58, "magnetic_order": "antiferromagnetic"}, "notes_on_the_results": {"notes": ["In the calculated order, spins are opposed in 2/3 of the Mn1–Mn2 pairs at 2.86 Å and in 2/3 of the Mn1–Mn1 pairs at 2.96 Å. An element's sites are numbered as they come in the structure. The real crystal's pattern can be another.", "Spin–orbit coupling is added to the collinear state by second variation. In r²SCAN the spin moments within atomic spheres are Mn1 ±3.18, Mn2 ±3.22, Zn ±0.05, Ge ±0.09 μB.", "The easiest direction is a. Spins along c cost 0.055 meV per magnetic atom more, and along [120], the hardest, 0.132. The barrier between the first two is K = 0.362 MJ/m³, to within about 0.007 from the k-points and how they are summed. The order has less symmetry than the crystal, and this is for the domain whose spins are reversed by the shortest step along [110] and kept by that along a.", "In meV per magnetic atom, the energy along c less that along a is made of +0.0238 from spin–orbit coupling in second variation with smearing, +0.0020 from removing the smearing and +0.0296 from the dipolar fields between the atoms (without a sample's shape). Half the change in each element's spin–orbit energy is Mn +0.0327, Zn −0.0092, Ge +0.0009, N +0.0003. That splits what two elements cause together equally between them, and would add up to the first part if second order were exact.", "Orbital moments are means over a site's atoms, projected on orthogonalised (Löwdin) atomic orbitals, in second variation, and positive where parallel to the atom's spin.", "The dipolar part is summed over the spin density of the run without spin–orbit coupling. It leaves out each atom's field on itself, taking an atom to be all the points that lie nearest to it. With touching spheres as the atoms, it would be +0.0289 meV per magnetic atom, in place of +0.0296.", "In its projected form, r²SCAN sees the spin density only along the direction that is being tested, so a tilt of the spins away from that direction has no exchange field. Symmetry lets the spins cant when they lie along some of these directions. The projected form leaves out the energy of that canting, which can exceed the whole anisotropy, and reverse its sign.", "The finest k-mesh has 1,600 points. The directions' energies are summed on it by tetrahedra, which have no smearing but converge more slowly with the k-mesh. The density, the spin and orbital moments and the elements' shares have a Gaussian smearing of 0.1 eV. The PAW data and the cutoff, of 561 eV, are the defaults of the DFT code.", "The remaining notes are on the crystal's structure and ground state.", "In its magnetic order, a distortion strains the crystal by up to 1.5% and shifts atoms by up to 0.08 Å, which is averaged out in the structure that is given."]}, "run_times": {"this_property": ["r²SCAN single point (16 atoms, 200 k-points, spin-polarised): 59 s on 8 vCPUs (Intel Xeon).", "NumPy and SciPy, dipolar sum over the spin density: 8 s on 8 vCPUs (Intel Xeon).", "r²SCAN single point with force-theorem magnetic anisotropy, continued from the converged state (16 atoms, 200 k-points, 1,600-point k-mesh for the non-self-consistent bands, spin-polarised): 14 min on 8 vCPUs (Intel Xeon).", "Together these used 2.0 vCPU-hours."]}}